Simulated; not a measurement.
{"formula": "ScAsO4", "space_group": "I4_1/amd", "property": "point defect", "of": {"defect": "Sc on As's site"}, "method": {"name": "HSE06 supercell at one k-point, with the atoms held where r²SCAN left them after a search in PBEsol, and corrected for its size", "program": "VASP 6.6.1, with our DFT code for the band gap and the permittivities, and pydefect 0.10.1 for the correction", "known_error": "This sort of defect wasn't checked systematically, but donors' levels deeper than 0.1 eV were 0.3 eV from measured ones on average, and anion vacancies' 0.5 eV."}, "notes": ["Charges from +4 to −2 were calculated, in a supercell of 72 atoms whose images lie 9.5 Å apart. There, at one mean-value k-point, away from Γ, VASP relaxed 30 defect structures with PBEsol, and then, with r²SCAN, the best at each charge that the defect held. A relaxation stops, often at its first step in the second functional, once it is predicted to gain under 4 meV more in the first or 8 meV in the second, and that gain is counted. One that runs out of steps may have up to 50 meV left. The size correction (after Kumagai and Oba) uses a static permittivity of 11.9 to 14.4 by axis.", "Where Sc has a partly filled d or f shell, its levels are less sure, since its structures and spins come from semilocal functionals, and a hybrid too can misplace such a shell.", "This Sc has no valence electron left to give once the defect's charge is −2, so at +2 the further holes are on the host's atoms. Only the nearest neighbours are listed, so longer bonds may be left out.", "The remaining notes are on the crystal's structure and ground state.", "The gap in r²SCAN is typically 20 to 30% too narrow, by our tests."], "caution": "Some of these results are doubtful; see the notes after them.", "values": {"host_band_gap_eV": 6.0, "stable_charges": null, "transition_levels": [{"charges": "+3/+2", "above_valence_band_eV": 1.61, "below_conduction_band_eV": 4.39}, {"charges": "+2/+1", "above_valence_band_eV": 1.66, "below_conduction_band_eV": 4.34}, {"charges": "+1/-2", "above_valence_band_eV": null, "below_conduction_band_eV": null}]}, "structure": {"origin_choice": 2, "cell": {"a": 6.725, "c": 6.119}, "sites": [["Sc", "4a", 0, 0.75, 0.125], ["As", "4b", 0, 0.25, 0.375], ["O", "16h", 0, 0.0631, 0.1918]], "relaxed_in": "r²SCAN", "starting_structure": "a calculated one from the Materials Project"}, "ground_state": {"method": "r²SCAN", "program": "our DFT code", "energy_above_hull_meV_per_atom": 0, "magnetic_order": "none"}, "notes_on_the_results": {"notes": ["VASP then ran HSE06 on seven of the defect's structures and on the perfect cell, with the atoms held. Those are the states that were stable in r²SCAN or might become so, with any other spin that lay lowest in PBEsol but that neither of the two could hold, and the hybrid hasn't tested any other charge. The valence-band top is the perfect cell's highest level, moved by r²SCAN's step from its k-point to the true top, and the gap of 6.0 eV is HSE06's by our DFT code.", "The study in r²SCAN has these doubts. The closed shell at a charge of 0 came out unstable beside a stable open one, from whose structure it wasn't started. So a lower form or spin of it may have been missed, and its energy and levels aren't settled. The hybrid ran only on its structures, so a level beside a charge of 0 isn't settled here either.", "As the Fermi level rises through the gap, the defect's charge seems to go from +3 to +2, then +1, then −2. (+3/+2) lies 1.61 eV above the valence-band top and 4.39 eV below the conduction-band bottom. (+2/+1) lies 1.66 eV above the valence-band top and 4.34 eV below the conduction-band bottom. (+1/−2) isn't settled, and came out 2.12 eV above the valence-band top and 3.88 eV below the conduction-band bottom. It takes more than one electron at once (negative U), and there the charge 0 lies 0.41 eV higher and −1 lies 0.36 eV higher.", "Counting from the valence-band top, the study from r²SCAN's energies, in the same gap, has (+3/+2) at 1.50 eV; (+2/+1) at 1.57 eV; (+1/−2) at 2.04 eV. Not all of that study's levels are settled.", "At a charge of −2, it has 4 O at 1.92 Å, where As had 4 O at 1.68 Å. At a charge of +1, with one unpaired electron and 89% of the atoms' spin on two O, it has 4 O at 1.89 to 2.27 Å, where As had 4 O at 1.68 Å (of which 1 O is now 2.35 Å away), and lies 1.3 Å off the site, and one O atom has moved 1.5 Å off its site, and two O have formed a bond of 1.34 Å. At a charge of +2, it has 6 O at 1.85 to 2.25 Å, where As had 4 O at 1.68 Å (of which 1 O is now 2.30 Å away), and lies 1.5 Å off the site, and one O atom has moved 1.5 Å towards the defect's site, and two O have formed a bond of 1.40 Å. At a charge of +3, with one unpaired electron and 82% of the atoms' spin on two O, it has 5 O at 1.84 to 2.19 Å, where As had 4 O at 1.68 Å (of which 2 O are now 2.59 to 2.82 Å away), and lies 1.8 Å off the site, and one O atom has moved 1.5 Å off its site, and two O have formed a bond of 1.33 Å.", "At a charge of +3, HSE06 leaves a force of 1.5 eV/Å, net of any in the perfect cell, on an atom, so that state might gain up to some tenths of an eV by relaxing.", "The charge +2 is stable by only 0.02 eV, which is within this method's error, so it may not be stable at all. HSE06 often makes so wide a gap too narrow, by a few tenths of an eV or, in the widest, by over 2 eV, so levels may lie further from one edge or both than is given, and one just inside the true gap may be missed."]}, "run_times": {"this_property": ["Our DFT code, r²SCAN single point (12 atoms, 4×4×4 k-mesh): 9 s on 4 vCPUs (Intel Xeon Platinum 8488C).", "Our DFT code, HSE06 single point with band energies (12 atoms, 32 k-points, bands at 1 k-point): 15 s on 16 vCPUs (AMD EPYC).", "Our DFT code, r²SCAN single point with band energies (12 atoms, 5×5×5 k-mesh, bands at 4 k-points): 7 s on 4 vCPUs (AMD EPYC).", "Our DFT code, r²SCAN DFPT Γ-point phonons, permittivity and Born charges with their ground state (12 atoms, 4×4×4 k-mesh, further k-points of its own for the field's response): 42 s on 4 vCPUs (Intel Xeon 6975P-C).", "pydefect, finite-size charge corrections, 44 runs: 2 to 5 s each on 4 vCPUs, summing to 1.8 min.", "Its runs, timed or not, include those on the perfect crystal, and the semilocal search for the defect's structures."]}}